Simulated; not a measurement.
{"formula": "TiTaGe", "space_group": "P-62m", "property": "relaxed structure and formation energy", "method": {"name": "r²SCAN", "program": "dft", "known_error": "On alloys and other crystals with few anions or none in our tests, it missed measured formation enthalpies by 0.05 eV per atom and volumes by 1.5% on average. Its competing phases and elements may have used any of our builds. Put on one zero, their energies agreed within 0.13 meV per atom in nine of ten, but about one magnetic run in fifty ended in another state."}, "notes": ["A learned potential took the relaxation's first steps, and DFT finished it. No distortion of lower symmetry was looked for, except any that an order of spins or orbitals brings, so the crystal may be unstable against one.", "The values with spin–orbit coupling rest on a further run, with no atom moved. All the others leave it out.", "The hull is built from a list of measured and predicted phases of these elements, in the same method. Most of those were relaxed by a learned potential and then loosely by DFT, which in a few left the potential's cell as it was.", "In our tests the cohesive energies of 22 transition metals missed by 0.4 eV per atom on average, and a compound carries its elements' errors in proportion.", "The states at the Fermi level are averaged over about 0.1 eV.", "A label such as Ge1 counts that element's sites, in the structure's order.", "The formation energy is relative to ω-Ti (lower in r²SCAN than its usual form), bcc Ta and diamond Ge.", "Our list of phases has no other structure of this formula, so none was compared."], "structure": {"cell": {"a": 6.862, "c": 3.587}, "sites": [["Ti", "3f", 0.2545, 0, 0], ["Ta", "3g", 0.5852, 0, 0.5], ["Ge", "1b", 0, 0, 0.5], ["Ge", "2c", "1/3", "2/3", 0]], "relaxed_in": "r²SCAN", "before_relaxation": {"source": "a calculated one from the Open Quantum Materials Database", "space_group": "P-62m", "cell": {"a": 6.901, "c": 3.593}, "sites": [["Ti", "3f", 0.2553, 0, 0], ["Ta", "3g", 0.5846, 0, 0.5], ["Ge", "1b", 0, 0, 0.5], ["Ge", "2c", "1/3", "2/3", 0]]}}, "values": {"formation_energy_eV_per_atom": -0.524, "energy_above_hull_meV_per_atom": 42, "cohesive_energy_eV_per_atom": 6.03, "band_gap_eV": 0.0, "states_at_fermi_level_per_eV_per_atom": 0.56, "unenhanced_sommerfeld_coefficient_mJ_per_K2_per_mol_of_atoms": 1.32, "density_g_per_cm3": 10.26, "volume_Å3_per_atom": 16.26, "magnetic_order": "none", "formation_energy_with_spin_orbit_eV_per_atom": -0.522, "band_gap_with_spin_orbit_eV": 0.0, "states_at_fermi_level_with_spin_orbit_per_eV_per_atom": 0.58, "dimensions_of_bonding": 3, "is_polar": false, "nearest_neighbours_Å": {"Ti–Ge": 2.5, "Ta–Ge": 2.74}, "neighbours": {"Ti": "4 Ge (2 at 2.50 and 2 at 2.60 Å), 6 Ta (2 at 2.89 and 4 at 3.07 Å) and 2 Ti at 3.03 Å", "Ta": "5 Ge (4 at 2.74 and 1 at 2.85 Å), 6 Ti (2 at 2.89 and 4 at 3.07 Å) and 6 Ta (4 at 3.58 and 2 at 3.59 Å)", "Ge1": "6 Ti at 2.50 Å and 3 Ta at 2.85 Å", "Ge2": "3 Ti at 2.60 Å and 6 Ta at 2.74 Å"}, "shortest_distances_of_other_pairs_Å": {"Ge–Ge": 3.59}, "lowest_mixture_of_other_formulas": [{"formula": "Ti5Ge3", "space_group": "P6_3/mcm", "share_of_atoms": 0.533, "formation_energy_eV_per_atom": -0.75, "structure_is_from": "the Materials Project"}, {"formula": "Ta3Ge", "space_group": "P4_2/n", "share_of_atoms": 0.333, "formation_energy_eV_per_atom": -0.329, "structure_is_from": "the Materials Project"}, {"formula": "Ta5Ge3", "space_group": "I4/mcm", "share_of_atoms": 0.133, "formation_energy_eV_per_atom": -0.418, "structure_is_from": "our own calculations"}], "energy_above_that_mixture_meV_per_atom": 42}, "notes_on_the_results": {"notes": ["No lower state came from starting with parallel or opposed spins."]}, "run_times": {"relaxation_and_ground_state": ["The learned potential PET-MAD, first guess at the structure, which DFT may not use (9 atoms): 13 s on 4 vCPUs (AMD EPYC).", "r²SCAN single point, 9 runs: from 10 s (9 atoms, 250 k-points, spin-polarised, light settings) to 30 s (9 atoms, 686 k-points) on 4 vCPUs (Intel Xeon), summing to 3.1 min.", "r²SCAN single point, 3 runs (18 atoms, 180 k-points, spin-polarised, light settings): 17 to 49 s each on 16 vCPUs, summing to 1.7 min.", "r²SCAN relaxation (9 atoms, 396 k-points, 6 steps): 39 s on 4 vCPUs (Intel Xeon).", "r²SCAN single point with band energies (9 atoms, 396 k-points, bands at 148 k-points): 17 s on 16 vCPUs (Intel Xeon).", "r²SCAN single point with density of states (9 atoms, 200 k-points, 1,600-point k-mesh for the density of states): 39 s on 4 vCPUs (Intel Xeon).", "r²SCAN+SOC single point with density of states (9 atoms, 200 k-points, 1,600-point k-mesh for the density of states): 50 s on 16 vCPUs (Intel Xeon).", "Together these used 64 vCPU-minutes."]}}